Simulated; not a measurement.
{"material": "amorphous SiO₂/largely crystalline HfO₂ with an oxide layer of 75% Mo and 25% Sc", "family": "dipole layers between amorphous silica and largely crystalline hafnia", "design": {"dopant": "Sc", "codopant": "Mo", "share": 75}, "added_cations_1e14_per_cm2": {"Mo": 5.44, "Sc": 1.81}, "method": "Learned potentials made this structure. NEP89 quenched the two films, and PET-MAD relaxed them, and then, with every mass set to 25 u, melted the middle of the stack at 5000 K, held it at 3200 K for 4.5 ps, cooled it to 1400 K in 9 ps and then to 100 K, and relaxed it. r²SCAN at 500 eV (PAW, Γ point, dipole correction) then relaxed it for up to 12 steps, towards 0.12 eV/Å. Atoms tagged 0 stayed where the potentials put them, and those tagged 2 moved as one body. The undoped stacks' and crystalline oxides' values were calculated beforehand in the DFT code, with the same PAW files. A threshold shift is the vacuum step of a blank, which is the same stack with a layer of HfO₂, less this stack's.", "check_against_measurements": "This method missed its check: for six elements, differences between mean shifts were 0.32 V off, where 0.25 was allowed and predicting no change gives 0.44. That supports a large change's direction, and not its size. The other quantities are unchecked. No measured shift was compared for Mo. Measured with Sc alone, in other stacks: −0.05 V for a whole film of its oxide, with fixed charge taken out (Adachi et al., ECS Transactions 11(4), 157, 2007).", "limits": "There is no silicon channel, gate metal or fixed charge, and the layer was put at the interface by hand. The potentials have no explicit long-range electrostatics. PET-MAD's energies favour large dipoles more than r²SCAN's do, so it probably exaggerates differences between layers. The slab's free faces can set its gap. The melt's height is fixed by an assumed volume for each oxide, which the added thickness mostly repeats.", "note": "This is one small glass. Its step scatters from glass to glass by 0.6 to 1.2 V, depending on the layer, so only the mean of many is a prediction. A state's shares are as the DFT code divides it among the atoms, and another division would give other shares.", "zero_of_the_shifts": "The blank only adds HfO₂ to HfO₂, which should shift nothing, yet its vacuum step lies 0.26 ± 0.05 V from that of the stack with no layer, for an unknown cause. So the zero of these shifts is unsure by about that much, and those from the blank were mostly more negative than the measured ones. This layer's mean shift is negative from the blank and positive from the stack with no layer, so the calculation doesn't show which way it moves a threshold.", "threshold_shift_of_all_cells_V": {"mean": -0.142, "standard_error": 0.07, "cells": 127, "mean_from_the_stack_with_no_layer": 0.121}, "r2SCAN": {"vacuum_step_hafnia_less_silica_eV": -0.776, "slab_gap_eV": 2.561, "highest_filled_state_shares": {"O": 0.94, "Si": 0.0, "Hf": 0.05, "Mo": 0.0, "Sc": 0.0}, "lowest_empty_state_shares": {"O": 0.37, "Si": 0.01, "Hf": 0.04, "Mo": 0.55, "Sc": 0.02}, "threshold_shift_V": -0.647, "largest_force_left_eV_per_angstrom": 0.912, "dopants": {"Mo": {"effective_coordination_number": 3.93, "oxygen_bond_angstrom": 1.783, "share_of_its_oxygens_on_Si": 0.16, "share_of_its_oxygens_on_Hf": 0.44}, "Sc": {"effective_coordination_number": 4.45, "oxygen_bond_angstrom": 2.028, "share_of_its_oxygens_on_Si": 0.1, "share_of_its_oxygens_on_Hf": 0.3}}, "Si_O_Si_bridges": 45, "oxygens_on_one_Si": 6, "O_O_bonds": 0}, "structure_from_the_learned_potentials": {"cell_angstrom": [10.5, 10.5, 30.0], "elements": "O O Si O O O O O O Si Si O Si Si Si O O O Si O O O Si O O O Si Si O O Si O O O Si O Si O O Si O O O O O Si O Si O Si Si O O Si Si Si O O O O O Si O O O O Si Si O O O O Hf Hf O Hf O O Hf O Hf O O Hf Hf O Hf O Hf O O O O O O Hf O O O O O Hf O Hf O O Hf Hf O O Hf O O O O O O O O O Hf O O O O Hf O O Hf Hf Hf O O Hf O Hf Hf O O O O O Hf O O Mo O O O O Mo Mo O O O O Sc O O O Mo O O O O Sc O O O O Mo O Mo", "tags": "10000100011111010100010000011110100100011101110110011100100100010010101011121212111122212122221111112211112121212221212212112212111122222222112211111111111111111111111111111", "positions_angstrom": [[5.3, 4.655, 10.037], [2.27, 1.735, 8.234], [4.449, 5.534, 6.036], [8.019, 7.15, 5.044], [8.524, 3.012, 6.268], [1.473, 7.165, 10.362], [5.318, 6.712, 5.295], [0.569, 9.319, 8.484], [6.514, 10.289, 7.534], [3.009, 0.792, 9.359], [1.172, 6.247, 13.705], [5.636, 8.66, 9.387], [1.201, 3.881, 11.667], [2.292, 1.224, 12.159], [6.81, 8.898, 8.351], [8.034, 3.191, 10.576], [5.598, 1.404, 5.671], [8.316, 9.049, 8.985], [6.651, 0.181, 5.936], [6.735, 7.722, 7.242], [9.37, 0.597, 7.687], [3.817, 0.857, 12.575], [8.494, 4.187, 7.381], [1.124, 5.967, 8.159], [9.398, 8.479, 6.735], [2.342, 7.92, 7.013], [1.857, 1.486, 6.646], [9.444, 3.799, 10.029], [4.467, 1.124, 10.048], [0.716, 5.022, 12.722], [7.833, 2.27, 11.926], [7.057, 4.287, 8.081], [3.535, 5.972, 11.571], [2.818, 5.676, 5.942], [5.484, 4.293, 8.426], [8.679, 0.81, 11.91], [4.62, 2.615, 6.169], [8.17, 0.663, 5.499], [8.886, 5.684, 6.965], [5.237, 8.515, 10.924], [7.476, 7.364, 14.823], [5.854, 7.074, 11.354], [1.88, 10.378, 6.414], [3.626, 8.522, 11.172], [10.461, 3.025, 11.047], [0.901, 5.802, 9.717], [4.791, 5.529, 7.632], [2.612, 7.309, 11.491], [5.777, 9.844, 11.673], [1.972, 9.331, 7.648], [1.638, 6.504, 6.693], [1.637, 5.115, 16.728], [9.444, 9.366, 14.129], [5.098, 5.6, 11.365], [9.27, 1.555, 6.364], [6.573, 7.714, 5.622], [1.792, 4.57, 10.314], [0.367, 1.914, 6.087], [4.869, 4.063, 5.436], [6.251, 1.879, 11.924], [4.868, 2.918, 7.77], [9.285, 6.987, 6.082], [3.149, 9.836, 8.64], [5.623, 5.007, 12.789], [9.59, 3.572, 8.409], [6.321, 9.27, 5.149], [5.094, 0.825, 11.547], [9.541, 9.507, 7.991], [2.183, 2.825, 12.374], [3.066, 2.214, 5.849], [9.854, 5.404, 10.122], [0.346, 6.641, 5.691], [4.812, 4.734, 20.847], [8.315, 4.628, 20.76], [10.062, 0.55, 21.256], [3.11, 0.755, 23.419], [6.61, 0.513, 21.313], [8.36, 9.847, 22.94], [3.079, 7.232, 19.389], [6.608, 7.442, 24.954], [10.177, 1.808, 19.578], [8.55, 2.658, 20.377], [10.1, 5.445, 21.338], [6.756, 1.737, 19.694], [10.109, 6.003, 23.43], [3.106, 4.629, 24.904], [8.363, 3.338, 24.527], [10.116, 8.994, 11.497], [4.861, 8.59, 24.524], [4.852, 0.892, 19.378], [1.361, 7.119, 23.138], [4.858, 1.874, 23.134], [4.86, 7.121, 23.136], [3.107, 9.879, 24.887], [6.648, 5.842, 21.326], [8.506, 9.629, 20.872], [1.09, 0.465, 12.983], [1.672, 8.476, 19.039], [0.483, 2.431, 15.113], [6.761, 8.564, 20.62], [10.108, 7.441, 24.953], [3.11, 6.002, 23.43], [3.122, 0.525, 21.231], [1.348, 4.623, 20.716], [0.008, 6.792, 14.651], [9.942, 1.549, 17.493], [6.609, 6.005, 23.427], [4.861, 9.732, 20.704], [10.113, 2.188, 24.947], [1.425, 10.423, 16.03], [8.36, 8.593, 24.525], [7.308, 4.534, 15.134], [8.365, 4.597, 22.947], [1.364, 1.873, 23.128], [1.355, 9.845, 22.94], [8.197, 1.27, 15.382], [6.612, 9.885, 24.896], [10.055, 8.504, 20.785], [4.865, 9.846, 22.941], [10.114, 4.631, 24.905], [1.321, 9.504, 20.674], [3.11, 2.185, 24.954], [6.283, 3.502, 20.383], [1.808, 7.506, 12.879], [4.855, 4.595, 22.948], [4.859, 3.338, 24.529], [7.115, 1.966, 17.713], [6.61, 4.632, 24.898], [6.64, 6.996, 19.356], [2.92, 1.718, 19.564], [9.174, 7.861, 15.715], [8.295, 0.274, 19.15], [8.358, 7.122, 23.136], [10.112, 0.754, 23.42], [6.61, 2.191, 24.95], [1.36, 8.589, 24.525], [6.61, 0.756, 23.422], [3.112, 7.439, 24.956], [10.109, 9.883, 24.895], [8.361, 1.873, 23.134], [4.792, 8.585, 18.895], [3.029, 5.836, 21.276], [1.362, 3.338, 24.526], [1.36, 4.594, 22.945], [8.948, 9.547, 16.801], [1.014, 1.484, 16.534], [4.237, 4.286, 16.4], [3.444, 3.554, 20.064], [1.237, 2.622, 20.56], [2.495, 5.617, 14.438], [6.929, 5.78, 13.983], [7.789, 0.46, 16.892], [2.347, 2.184, 17.531], [4.913, 5.981, 19.298], [1.275, 0.485, 19.242], [3.485, 7.058, 17.214], [8.968, 3.133, 15.04], [6.9, 7.536, 17.47], [8.393, 3.009, 13.208], [3.251, 8.505, 21.015], [3.598, 5.758, 15.914], [8.194, 5.765, 12.886], [6.275, 10.109, 16.56], [1.567, 5.831, 19.13], [5.015, 6.623, 15.171], [5.28, 8.281, 16.906], [8.152, 5.754, 19.187], [9.595, 4.366, 16.575], [10.372, 4.016, 19.07], [1.998, 0.793, 10.629], [9.933, 10.177, 12.651], [9.992, 6.927, 17.345], [0.172, 5.28, 17.654]]}, "structure_after_r2SCAN": {"cell_angstrom": [10.5, 10.5, 30.0], "elements": "O O Si O O O O O O Si Si O Si Si Si O O O Si O O O Si O O O Si Si O O Si O O O Si O Si O O Si O O O O O Si O Si O Si Si O O Si Si Si O O O O O Si O O O O Si Si O O O O Hf Hf O Hf O O Hf O Hf O O Hf Hf O Hf O Hf O O O O O O Hf O O O O O Hf O Hf O O Hf Hf O O Hf O O O O O O O O O Hf O O O O Hf O O Hf Hf Hf O O Hf O Hf Hf O O O O O Hf O O Mo O O O O Mo Mo O O O O Sc O O O Mo O O O O Sc O O O O Mo O Mo", "tags": "10000100011111010100010000011110100100011101110110011100100100010010101011121212111122212122221111112211112121212221212212112212111122222222112211111111111111111111111111111", "positions_angstrom": [[5.341, 4.623, 10.028], [2.27, 1.735, 8.234], [4.449, 5.534, 6.036], [8.019, 7.15, 5.044], [8.524, 3.012, 6.268], [1.542, 7.073, 10.421], [5.318, 6.712, 5.295], [0.569, 9.319, 8.484], [6.514, 10.289, 7.534], [3.006, 0.786, 9.361], [1.151, 6.105, 13.693], [5.624, 8.648, 9.368], [1.246, 3.815, 11.6], [2.282, 1.164, 12.161], [6.81, 8.898, 8.351], [8.08, 3.184, 10.663], [5.598, 1.404, 5.671], [8.317, 9.043, 8.982], [6.651, 0.181, 5.936], [6.735, 7.722, 7.242], [9.37, 0.597, 7.687], [3.812, 0.796, 12.561], [8.494, 4.187, 7.381], [1.124, 5.967, 8.159], [9.398, 8.479, 6.735], [2.342, 7.92, 7.013], [1.857, 1.486, 6.646], [9.468, 3.768, 10.037], [4.462, 1.109, 10.049], [0.729, 4.995, 12.576], [7.886, 2.088, 11.884], [7.057, 4.287, 8.081], [3.617, 5.869, 11.585], [2.818, 5.676, 5.942], [5.484, 4.293, 8.426], [8.696, 0.637, 11.608], [4.62, 2.615, 6.169], [8.17, 0.663, 5.499], [8.886, 5.684, 6.965], [5.257, 8.473, 10.911], [7.582, 6.978, 14.876], [5.917, 7.047, 11.31], [1.88, 10.378, 6.414], [3.659, 8.434, 11.197], [10.52, 2.948, 10.973], [0.945, 5.751, 9.722], [4.791, 5.529, 7.632], [2.685, 7.197, 11.552], [5.782, 9.806, 11.651], [1.972, 9.331, 7.648], [1.638, 6.504, 6.693], [1.246, 4.512, 16.82], [9.284, 9.387, 14.061], [5.185, 5.572, 11.351], [9.27, 1.555, 6.364], [6.573, 7.714, 5.622], [1.848, 4.49, 10.239], [0.367, 1.914, 6.087], [4.869, 4.063, 5.436], [6.28, 1.81, 11.891], [4.868, 2.918, 7.77], [9.285, 6.987, 6.082], [3.149, 9.836, 8.64], [5.777, 4.962, 12.734], [9.59, 3.572, 8.409], [6.321, 9.27, 5.149], [5.093, 0.783, 11.54], [9.541, 9.507, 7.991], [2.199, 2.772, 12.361], [3.066, 2.214, 5.849], [9.895, 5.365, 10.129], [0.346, 6.641, 5.691], [3.907, 4.264, 20.961], [7.374, 4.178, 20.916], [9.19, 0.1, 21.356], [2.205, 0.28, 23.546], [5.74, 0.067, 21.431], [7.455, 9.372, 23.067], [2.231, 6.833, 19.546], [5.704, 6.967, 25.08], [9.313, 1.397, 19.696], [7.688, 2.258, 20.429], [9.215, 4.919, 21.419], [5.887, 1.29, 19.797], [9.205, 5.528, 23.557], [2.201, 4.153, 25.031], [7.458, 2.863, 24.654], [10.219, 8.82, 11.589], [3.956, 8.114, 24.651], [3.996, 0.455, 19.525], [0.456, 6.644, 23.265], [3.954, 1.398, 23.26], [3.955, 6.646, 23.262], [2.203, 9.404, 25.014], [5.716, 5.383, 21.466], [7.596, 9.185, 20.992], [1.066, 0.418, 12.974], [0.768, 8.027, 19.188], [-0.118, 1.336, 15.4], [5.867, 8.107, 20.789], [9.203, 6.966, 25.08], [2.205, 5.527, 23.557], [2.212, 0.072, 21.32], [0.472, 4.131, 20.805], [-0.014, 6.747, 14.564], [9.111, 1.062, 17.618], [5.704, 5.53, 23.554], [3.977, 9.296, 20.862], [9.209, 1.713, 25.074], [0.339, 9.3, 16.389], [7.455, 8.117, 24.652], [7.101, 4.091, 15.075], [7.46, 4.122, 23.074], [0.459, 1.397, 23.255], [0.45, 9.369, 23.067], [7.347, 0.817, 15.46], [5.707, 9.409, 25.023], [9.151, 8.053, 20.927], [3.96, 9.37, 23.068], [9.21, 4.156, 25.031], [0.4, 9.055, 20.806], [2.205, 1.71, 25.08], [5.394, 3.027, 20.553], [1.964, 7.344, 12.985], [3.951, 4.12, 23.075], [3.954, 2.863, 24.655], [6.325, 1.565, 17.828], [5.706, 4.156, 25.025], [5.765, 6.541, 19.509], [2.07, 1.241, 19.658], [9.238, 7.811, 15.777], [7.401, -0.186, 19.269], [7.454, 6.646, 23.263], [9.207, 0.278, 23.547], [5.705, 1.716, 25.076], [0.455, 8.113, 24.652], [5.705, 0.281, 23.548], [2.208, 6.964, 25.083], [9.204, 9.407, 25.022], [7.456, 1.397, 23.26], [3.852, 8.214, 19.104], [2.129, 5.347, 21.401], [0.458, 2.862, 24.653], [0.455, 4.118, 23.072], [8.048, 9.109, 16.878], [0.218, 0.473, 16.896], [3.99, 4.044, 16.68], [2.565, 3.093, 20.081], [0.392, 2.116, 20.723], [2.236, 5.236, 14.541], [7.136, 5.44, 13.99], [6.927, 0.034, 16.987], [1.753, 1.177, 17.491], [4.02, 5.552, 19.453], [0.367, 0.037, 19.244], [2.722, 6.69, 17.338], [8.511, 2.458, 15.218], [5.988, 7.237, 17.715], [8.492, 2.511, 13.286], [2.329, 8.054, 21.195], [3.242, 5.44, 16.087], [8.491, 5.24, 13.043], [5.367, 9.79, 16.664], [0.78, 5.379, 19.223], [4.556, 6.493, 15.486], [4.423, 8.011, 17.112], [7.255, 5.29, 19.343], [9.222, 3.783, 16.545], [9.781, 3.471, 19.04], [1.991, 0.754, 10.623], [9.903, 10.114, 12.598], [9.625, 6.42, 17.201], [-0.252, 4.755, 17.625]]}, "run_times": ["melt and quench of 2 cells with the learned potential PET-MAD, 64 runs (173 atoms): 3,276 to 6,754 s each on 4 vCPUs (AMD EPYC).", "r²SCAN relaxation, 128 runs (173 atoms): 110 to 1,056 s each on 16 vCPUs (AMD EPYC, Intel Xeon).", "HSE06 single point, 4 runs (173 atoms): 512 to 878 s each on 16 vCPUs (AMD EPYC, Intel Xeon)."]}